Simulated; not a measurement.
{"material": "amorphous WO₃", "defect": "interstitial Ti", "method": "These results are calculated by density functional theory, in the hybrid HSE06 unless a key names another functional. The film is modelled by 6 periodic cells, with no surface, which were chosen from 7 for a low energy and a wide gap. First the learned potential PET-MAD-S 1.6 quenched them from the melt at about 70 K/ps, with springs to keep hot anions from pairing. r²SCAN then aged each by keeping whichever of over 100 local disturbances lowered it, and r²SCAN+rVV10 relaxed it to zero stress. Plain r²SCAN then relaxed its atoms once more. Each site is a random hollow of a cell. The film only relaxes about the defect, and isn't melted or annealed with it, so an impurity that was there during growth may be bonded otherwise. The search can move the defect by a bond or more, and to another place at each charge. Our plane-wave PAW DFT code relaxed each charge at fixed volume and spin, first in r²SCAN (500 eV) from distorted starts and from the neighbouring charges' structures, and then in HSE06 (450 eV) from the best of those, at Γ. Spin–orbit coupling and zero-point motion are left out. Charged cells have Kumagai and Oba's correction, and vertical levels that of Gake et al., both in our own code, with the film's dielectric constants from perturbation theory in r²SCAN, at Γ in one to three of its cells.", "known_error": "In our tests, mostly on vacancies, H and main-group guests in oxides and nitrides, a site's thermodynamic level in HSE06 moved by 0.05 eV in VASP at the same structures (root mean square), by 0.2 in a cell four times as large, and by 0.2 with 60% more starts, which moved a mean of six sites by 0.1. Most hardly moved, and a few by 1 eV or more. Those starts moved HSE06's vertical levels by 0.4 eV, and formation energies in both HSE06 and r²SCAN by 0.2, apart from two sites in Si₃N₄. Where we compared them, HSE06's gaps of such cells lay from about 1.5 eV under measured ones (SiO₂ and AlN) to about 1 over (Nb₂O₅), so whether a level near an edge is in a real film's gap isn't settled.", "check_against_measurements": "In HSE06, eleven vertical levels in amorphous oxides were 0.9 eV from measured absorption, photoemission and detrapping energies (root mean square), which misses our bar of 0.6, though an absorption also has the attraction that these leave out. The error in a change was 1.2 eV, against 2.1 for predicting none. HSE06's thermodynamic levels in two silicate glasses failed against redox potentials in melts: under 80% of pairs were in order, and changes were worse than predicting none. A melt compensates each charge and these cells don't, and the errors follow the defect's charge, by about 1 eV for each unit.", "warnings": [], "definitions": "A level is the Fermi level at which two relaxed charges are equal in energy, whatever barrier lies between them. A vertical level keeps the atoms of its first charge, and has no attraction between electron and hole. Each method's edges are its own highest filled and lowest empty levels of the same cell with nothing added. They can be tail states, and they and the film's own traps can lie on the miscoordinated atoms that a fast quench leaves. U is the level at which a charge gains an electron less that at which it loses one. It is given only at sites where every carrier is on or beside the defect, and the spin on the Ti changes in both steps with no bond between anions made or broken, so its mean needn't be the difference of the mean levels. A carrier counts as spread if under about half of it lies in a sphere of 15 atoms' volume. So small a cell can't hold a shallow, hydrogen-like state. A state with no unpaired electron is spin-restricted. Each method has its own state of each charge, which is the lowest that it found, except that one with a spread carrier has to be 0.7 eV lower to count, and one with a carrier trapped elsewhere 0.5 eV. Charges that weren't tried can be lower, as the film itself can trap further carriers. A bond is any contact within 0.45 Å of the covalent radii's sum that no third atom bridges at over 80°. Formation energies have the Fermi level at the method's own valence edge, and exchange atoms with ω-Ti. They leave out what the glass itself gained, where undoing the defect shows a gain. If the Ti held all the change, its formal valence would be the charge. An atom's spin or share is that in its Voronoi cell.", "charges_tried": ["+4", "+3", "+2", "+1", "0"], "site": "6 of 6", "place_angstrom": [9.52, 5.67, 9.38], "the_host_cells_atoms_by_number_of_bonds_in_r2scan": {"O": {"1": 21, "2": 57, "3": 3}, "W": {"4": 4, "5": 10, "6": 13}}, "structure_before_relaxing_made_from_the_r2scan_host": {"lattice_angstrom": [[12.818, -0.626, 0.386], [-0.634, 13.418, -0.146], [0.397, -0.143, 13.068]], "positions_angstrom": {"O1": [1.51, 5.16, 4.54], "O2": [4.55, 10.48, 3.05], "O3": [9.74, 9.79, 2.03], "O4": [10.99, 12.22, 1.37], "O5": [0.11, 6.34, 6.6], "O6": [12.67, 10.28, 1.4], "O7": [3.08, 13.55, 7.87], "O8": [0.74, 8.16, 2.77], "O9": [7.07, 10.0, 2.17], "O10": [9.64, 12.09, 12.38], "O11": [1.46, 9.26, 10.87], "O12": [0.06, 8.62, 5.39], "O13": [5.07, 10.85, 0.42], "O14": [7.03, 4.53, 1.47], "O15": [9.37, 3.43, 2.21], "O16": [4.3, 1.3, 5.7], "O17": [1.73, 8.74, 7.62], "O18": [1.25, 0.39, 7.02], "O19": [3.68, 3.66, 4.48], "O20": [5.0, 13.12, 2.47], "O21": [11.99, 0.79, 12.95], "O22": [4.02, 8.7, 11.58], "O23": [7.78, 6.25, 3.57], "O24": [12.68, 12.21, 3.57], "O25": [4.4, 11.35, 11.08], "O26": [12.05, 1.22, 8.35], "O27": [1.98, 10.83, 3.9], "O28": [2.11, 11.34, 6.67], "O29": [3.83, 9.26, 5.94], "O30": [6.47, 2.17, 0.2], "O31": [-1.19, 9.17, 7.66], "O32": [0.16, 3.59, 6.24], "O33": [1.64, 0.34, 9.79], "O34": [12.13, 8.07, 13.01], "O35": [10.97, 7.43, 2.47], "O36": [5.68, 8.25, 3.86], "O37": [4.65, 11.35, 7.49], "O38": [1.65, 1.95, 4.9], "O39": [4.26, 2.11, 2.54], "O40": [10.07, 9.41, 12.48], "O41": [11.84, 9.55, 3.78], "O42": [2.25, 11.33, 9.26], "O43": [6.48, 0.33, 7.08], "O44": [8.61, 3.79, -0.59], "O45": [3.12, 0.14, 3.64], "O46": [8.27, 9.63, 4.52], "O47": [7.62, 7.46, 6.26], "O48": [11.5, 10.67, 6.2], "O49": [10.76, 1.0, 2.56], "O50": [3.85, 9.32, 8.99], "O51": [3.88, 8.53, 1.45], "O52": [2.83, 11.77, 1.5], "O53": [11.77, -0.79, 10.61], "O54": [11.85, 0.47, 5.69], "O55": [2.2, 6.17, 1.03], "O56": [5.01, 5.5, 3.34], "O57": [4.21, 12.28, 4.95], "O58": [10.28, 10.19, 9.89], "O59": [10.66, 4.45, 6.4], "O60": [8.38, 12.39, 1.83], "O61": [3.65, 6.07, 6.01], "O62": [10.01, 11.61, 3.8], "O63": [8.9, 14.14, 9.65], "O64": [2.97, 7.12, 3.47], "O65": [6.19, 7.43, 1.42], "O66": [2.41, 10.97, 12.31], "O67": [12.0, 5.85, 4.47], "O68": [-0.27, 11.7, 8.21], "O69": [11.75, 3.27, 4.19], "O70": [9.22, 2.01, 4.72], "O71": [12.84, 6.61, 9.52], "O72": [7.07, 1.95, 2.59], "O73": [10.3, 7.69, 5.16], "O74": [7.84, -1.38, 4.37], "O75": [8.83, 7.29, 0.8], "O76": [4.69, 13.44, 13.09], "O77": [9.98, 12.03, 7.99], "O78": [1.44, 8.76, 0.42], "O79": [9.42, 1.2, 13.67], "O80": [9.31, 9.51, 7.31], "O81": [12.42, 10.51, 11.88], "W82": [10.42, 0.08, 0.76], "W83": [8.84, 8.55, 5.81], "W84": [10.17, 8.3, 1.12], "W85": [11.03, 10.37, 7.79], "W86": [3.24, 5.53, 4.47], "W87": [8.04, 2.96, 0.77], "W88": [10.68, 10.76, 11.52], "W89": [5.53, 9.05, 2.37], "W90": [1.42, 12.69, 8.39], "W91": [2.29, 7.68, 1.8], "W92": [10.35, 13.43, 9.11], "W93": [3.25, 9.88, 10.64], "W94": [4.38, 12.97, 6.67], "W95": [8.23, 11.22, 3.16], "W96": [5.67, 1.24, 1.8], "W97": [0.79, 9.82, 12.6], "W98": [4.19, 11.71, 12.94], "W99": [12.21, 4.47, 5.7], "W100": [10.27, 2.46, 3.47], "W101": [3.35, 1.84, 4.35], "W102": [12.07, 7.75, 4.24], "W103": [3.25, 11.8, 3.35], "W104": [0.23, 1.73, 6.3], "W105": [11.56, 11.19, 2.84], "W106": [6.52, 5.95, 2.47], "W107": [3.18, 10.04, 7.29], "W108": [0.15, 7.91, 7.59], "Ti109": [9.52, 5.67, 9.38]}}, "gap_in_hse06_ev": 3.77, "gap_in_r2scan_ev": 2.73, "levels": [{"charges": "+4/+3", "above_valence_edge_in_hse06_ev": 2.75, "below_conduction_edge_in_hse06_ev": 1.02, "above_valence_edge_in_r2scan_ev": 2.25}, {"charges": "+3/+2", "above_valence_edge_in_hse06_ev": 3.09, "below_conduction_edge_in_hse06_ev": 0.67, "above_valence_edge_in_r2scan_ev": 2.28, "notes_on_hse06": ["Here a carrier lies mainly on the film's atoms beyond the defect's first neighbours at charge +2, in a trap that the film has anyway or that the defect made."]}, {"charges": "+2/+1", "above_valence_edge_in_hse06_ev": 3.32, "below_conduction_edge_in_hse06_ev": 0.45, "above_valence_edge_in_r2scan_ev": 2.28, "notes_on_hse06": ["Here a carrier lies mainly on the film's atoms beyond the defect's first neighbours at charge +2 and +1, in a trap that the film has anyway or that the defect made."]}, {"charges": "+1/0", "above_valence_edge_in_hse06_ev": 3.3, "below_conduction_edge_in_hse06_ev": 0.46, "above_valence_edge_in_r2scan_ev": 2.61, "notes_on_hse06": ["Here a carrier lies mainly on the film's atoms beyond the defect's first neighbours at charge +1 and 0, in a trap that the film has anyway or that the defect made."]}, {"charges": "+2/0", "above_valence_edge_in_hse06_ev": 3.31, "below_conduction_edge_in_hse06_ev": 0.46, "above_valence_edge_in_r2scan_ev": 2.44, "notes_on_hse06": ["Here a carrier lies mainly on the film's atoms beyond the defect's first neighbours at charge +2 and 0, in a trap that the film has anyway or that the defect made."]}], "vertical_levels": [{"from_charge": "+3", "to_charge": "+4", "above_valence_edge_in_hse06_ev": 0.98, "below_conduction_edge_in_hse06_ev": 2.78}], "gained_by_the_glass_itself_in_hse06_ev": 0.05, "gained_by_the_glass_itself_in_r2scan_ev": 0.04, "states_in_hse06": [{"charge": "+4", "unpaired_electrons": 0, "lowest_of_the_charges_tried_at_fermi_levels": "below 2.75 eV", "formation_energy_in_r2scan_ev": -11.71, "correction_included_in_hse06_ev": 1.13, "bonds_of_the_added_Ti": "O at 1.68, O at 1.74, O at 1.83 Å", "unpaired_electrons_tried_in_either_method": [0], "starts": {"HSE06": 1, "r²SCAN": 8}, "largest_force_ev_per_angstrom": 0.031, "relaxed_positions_of_atoms_that_moved_over_0.15_angstrom": {"O1": [1.43, 5.1, 4.29], "O2": [4.68, 10.37, 2.97], "O4": [10.92, 12.37, 1.59], "O5": [0.47, 6.35, 6.38], "O6": [12.64, 10.44, 1.4], "O8": [0.63, 8.0, 2.8], "O9": [7.17, 9.86, 2.0], "O10": [9.66, 12.21, 12.57], "O12": [-0.14, 8.65, 5.44], "O13": [5.14, 10.6, 0.37], "O15": [9.26, 3.55, 2.23], "O17": [1.58, 8.66, 7.68], "O19": [3.53, 3.57, 4.31], "O21": [11.99, 0.92, 13.15], "O22": [3.87, 8.62, 11.58], "O23": [7.92, 6.4, 3.28], "O27": [2.11, 10.69, 3.8], "O29": [3.66, 9.13, 5.95], "O31": [-1.08, 9.43, 7.74], "O36": [5.72, 8.01, 3.47], "O40": [10.02, 9.59, 12.5], "O45": [3.13, 0.0, 3.58], "O46": [7.39, 8.25, 5.82], "O47": [9.11, 6.57, 7.4], "O48": [11.49, 10.82, 6.26], "O49": [10.6, 1.15, 2.71], "O50": [3.73, 9.22, 8.98], "O52": [2.99, 11.69, 1.44], "O53": [11.69, -0.63, 10.72], "O55": [2.04, 6.27, 0.83], "O58": [10.24, 10.39, 9.96], "O59": [10.94, 4.54, 6.75], "O60": [8.21, 12.55, 2.06], "O61": [3.74, 5.92, 5.84], "O62": [10.01, 11.41, 3.85], "O63": [8.98, 14.45, 9.57], "O64": [2.9, 6.92, 3.33], "O65": [6.23, 7.42, 1.11], "O67": [11.82, 5.94, 4.6], "O68": [-0.31, 11.9, 8.28], "O69": [11.61, 3.45, 4.27], "O70": [9.07, 2.31, 4.8], "O71": [11.65, 6.34, 8.54], "O73": [10.1, 7.97, 4.99], "O74": [8.0, -2.22, 4.49], "O75": [8.96, 7.27, 0.46], "O76": [4.97, 13.24, 13.07], "O77": [9.95, 12.21, 8.07], "O78": [1.35, 8.92, 0.53], "W82": [10.39, 0.26, 0.92], "W83": [8.96, 8.1, 6.38], "W84": [10.07, 8.48, 0.79], "W85": [11.04, 10.56, 7.84], "W86": [3.45, 5.42, 4.28], "W88": [10.69, 11.02, 11.52], "W89": [5.56, 9.01, 2.09], "W92": [10.37, 13.6, 9.14], "W95": [8.34, 11.08, 2.98], "W97": [0.84, 9.99, 12.63], "W98": [4.34, 11.59, 12.91], "W99": [12.67, 4.52, 5.51], "W100": [10.13, 2.66, 3.54], "W101": [3.32, 1.67, 4.25], "W102": [11.79, 7.71, 3.88], "W103": [3.38, 11.68, 3.31], "W106": [6.54, 6.11, 2.37], "W108": [0.04, 8.1, 7.09], "Ti109": [10.3, 5.35, 8.07]}}, {"charge": "+3", "unpaired_electrons": 1, "carriers": "on or beside the defect", "lowest_of_the_charges_tried_at_fermi_levels": "above 2.75 eV and below 3.09 eV", "formation_energy_in_r2scan_ev": -9.46, "correction_included_in_hse06_ev": 0.71, "bonds_of_the_added_Ti": "O at 1.81, O at 1.84, O at 1.88 Å", "atoms_with_most_spin": [{"atom": "Ti109", "spin": 0.93}], "unpaired_electrons_tried_in_either_method": [1], "starts": {"HSE06": 2, "r²SCAN": 12}, "largest_force_ev_per_angstrom": 0.03, "relaxed_positions_of_atoms_that_moved_over_0.15_angstrom": {"O1": [1.43, 5.08, 4.3], "O2": [4.7, 10.38, 2.98], "O4": [10.92, 12.37, 1.56], "O5": [0.51, 6.4, 6.32], "O6": [12.64, 10.44, 1.4], "O8": [0.62, 8.06, 2.83], "O9": [7.18, 9.83, 2.05], "O10": [9.67, 12.23, 12.55], "O12": [-0.24, 8.65, 5.44], "O13": [5.16, 10.62, 0.37], "O15": [9.28, 3.56, 2.21], "O17": [1.58, 8.68, 7.7], "O18": [1.39, 0.49, 7.09], "O19": [3.58, 3.55, 4.37], "O21": [12.0, 0.94, 13.14], "O23": [7.8, 6.31, 3.39], "O26": [12.19, 1.32, 8.4], "O27": [2.12, 10.68, 3.8], "O29": [3.64, 9.13, 5.96], "O31": [-1.04, 9.52, 7.74], "O32": [0.32, 3.58, 6.12], "O33": [1.82, 0.39, 9.87], "O36": [5.68, 8.01, 3.53], "O38": [1.67, 1.8, 4.82], "O40": [10.04, 9.6, 12.5], "O43": [6.55, 0.2, 7.04], "O45": [3.16, -0.01, 3.58], "O46": [7.36, 8.38, 5.82], "O47": [9.0, 6.69, 7.42], "O48": [11.53, 10.89, 6.24], "O49": [10.59, 1.13, 2.71], "O52": [2.99, 11.68, 1.45], "O53": [11.74, -0.62, 10.74], "O55": [2.04, 6.27, 0.92], "O58": [10.26, 10.41, 9.96], "O59": [11.07, 4.47, 6.71], "O60": [8.19, 12.54, 2.02], "O61": [3.67, 5.89, 5.88], "O62": [10.01, 11.45, 3.84], "O63": [9.03, 14.48, 9.62], "O64": [2.89, 6.99, 3.41], "O65": [6.21, 7.39, 1.16], "O67": [11.82, 5.93, 4.56], "O68": [-0.29, 11.98, 8.28], "O69": [11.65, 3.43, 4.23], "O70": [9.1, 2.34, 4.8], "O71": [11.78, 6.4, 8.59], "O73": [10.05, 7.97, 4.96], "O74": [8.0, -2.16, 4.48], "O75": [8.95, 7.3, 0.49], "O76": [4.96, 13.25, 13.07], "O77": [9.97, 12.25, 8.09], "O78": [1.35, 8.92, 0.54], "W82": [10.39, 0.26, 0.9], "W83": [8.93, 8.18, 6.37], "W84": [10.09, 8.49, 0.82], "W85": [11.07, 10.61, 7.83], "W86": [3.32, 5.39, 4.32], "W88": [10.71, 11.02, 11.53], "W89": [5.56, 8.99, 2.14], "W92": [10.41, 13.63, 9.17], "W95": [8.34, 11.1, 2.97], "W97": [0.85, 9.98, 12.64], "W98": [4.35, 11.59, 12.92], "W99": [12.58, 4.54, 5.57], "W100": [10.15, 2.65, 3.53], "W101": [3.35, 1.67, 4.27], "W102": [11.78, 7.74, 3.92], "W103": [3.38, 11.68, 3.32], "W108": [0.02, 8.11, 7.12], "Ti109": [10.3, 5.46, 8.01]}}, {"charge": "+2", "unpaired_electrons": 2, "carriers": "some trapped elsewhere in the film", "lowest_of_the_charges_tried_at_fermi_levels": "above 3.09 eV and below 3.31 eV", "formation_energy_in_r2scan_ev": -7.18, "correction_included_in_hse06_ev": 0.65, "bonds_of_the_added_Ti": "O at 1.79, O at 1.85, O at 1.89 Å", "atoms_with_most_spin": [{"atom": "Ti109", "spin": 0.94}, {"atom": "W91", "spin": 0.24, "from_the_added_atom_angstrom": 7.7, "bonds": "O at 1.67, O at 1.88, O at 1.88, O at 1.91, O at 1.96 Å"}, {"atom": "W86", "spin": 0.16, "from_the_added_atom_angstrom": 6.7, "bonds": "O at 1.67, O at 1.86, O at 1.90, O at 1.92, O at 1.97 Å"}, {"atom": "W102", "spin": 0.16, "from_the_added_atom_angstrom": 4.9, "bonds": "O at 1.82, O at 1.83, O at 1.85, O at 1.89, O at 2.06, O at 2.07 Å"}], "other_minima": [{"uncorrected_energy_over_this_in_hse06_ev": 0.18, "unpaired_electrons": 0}, {"uncorrected_energy_over_this_in_hse06_ev": 0.25, "unpaired_electrons": 2}], "unpaired_electrons_tried_in_either_method": [0, 2], "starts": {"HSE06": 5, "r²SCAN": 21}, "largest_force_ev_per_angstrom": 0.017, "relaxed_positions_of_atoms_that_moved_over_0.15_angstrom": {"O1": [1.44, 5.07, 4.35], "O2": [4.73, 10.48, 2.97], "O4": [10.94, 12.3, 1.59], "O5": [0.51, 6.38, 6.36], "O8": [0.61, 8.01, 2.79], "O9": [7.16, 9.78, 2.07], "O10": [9.68, 12.18, 12.57], "O12": [-0.23, 8.61, 5.44], "O13": [5.19, 10.91, 0.27], "O17": [1.57, 8.67, 7.72], "O19": [3.57, 3.56, 4.43], "O21": [12.04, 0.87, 13.18], "O24": [12.68, 12.19, 3.73], "O26": [12.2, 1.26, 8.4], "O27": [2.13, 10.7, 3.77], "O29": [3.62, 9.12, 5.97], "O31": [-1.05, 9.5, 7.72], "O32": [0.34, 3.56, 6.18], "O33": [1.8, 0.39, 9.83], "O36": [5.6, 8.09, 3.76], "O38": [1.64, 1.8, 4.82], "O43": [6.53, 0.2, 7.02], "O46": [7.35, 8.34, 5.86], "O47": [9.01, 6.66, 7.44], "O48": [11.49, 10.87, 6.25], "O49": [10.62, 1.07, 2.74], "O52": [2.96, 11.72, 1.42], "O53": [11.71, -0.65, 10.74], "O55": [2.05, 6.28, 0.89], "O58": [10.26, 10.36, 9.96], "O59": [11.06, 4.45, 6.75], "O60": [8.2, 12.49, 2.02], "O62": [9.99, 11.39, 3.84], "O63": [9.04, 14.48, 9.62], "O64": [2.92, 6.97, 3.4], "O67": [11.84, 5.88, 4.58], "O68": [-0.32, 11.97, 8.28], "O69": [11.67, 3.37, 4.28], "O70": [9.1, 2.28, 4.81], "O71": [11.8, 6.39, 8.64], "O73": [10.04, 7.95, 4.98], "O74": [8.0, -2.19, 4.49], "O75": [8.96, 7.24, 0.47], "O77": [9.93, 12.22, 8.09], "O78": [1.43, 8.95, 0.54], "W82": [10.44, 0.18, 0.93], "W83": [8.93, 8.14, 6.39], "W84": [10.12, 8.4, 0.86], "W85": [11.04, 10.59, 7.84], "W86": [3.33, 5.44, 4.37], "W88": [10.7, 10.95, 11.54], "W92": [10.4, 13.59, 9.17], "W95": [8.32, 11.04, 2.97], "W97": [0.86, 9.97, 12.65], "W99": [12.6, 4.5, 5.61], "W100": [10.18, 2.59, 3.56], "W102": [11.79, 7.66, 3.95], "W103": [3.36, 11.73, 3.27], "W108": [0.02, 8.09, 7.13], "Ti109": [10.33, 5.45, 8.04]}}, {"charge": "+1", "unpaired_electrons": 1, "carriers": "some trapped elsewhere in the film", "formation_energy_in_r2scan_ev": -4.91, "correction_included_in_hse06_ev": 0.58, "bonds_of_the_added_Ti": "O at 1.77, O at 1.85, O at 1.89 Å", "atoms_with_most_spin": [{"atom": "Ti109", "spin": 0.94}, {"atom": "W99", "spin": 0.24, "from_the_added_atom_angstrom": 3.5, "bonds": "O at 1.84, O at 1.88, O at 1.90, O at 1.92, O at 1.94, O at 1.97 Å"}, {"atom": "W97", "spin": -0.22, "from_the_added_atom_angstrom": 7.1, "bonds": "O at 1.81, O at 1.83, O at 1.90, O at 1.92, O at 1.98, O at 2.15 Å"}, {"atom": "W84", "spin": -0.21, "from_the_added_atom_angstrom": 6.5, "bonds": "O at 1.68, O at 1.86, O at 1.87, O at 1.94, O at 2.01 Å"}], "trapped_pairs": [{"what": "a pair of electrons", "mainly_on": [{"atom": "W97", "share": 0.18, "from_the_added_atom_angstrom": 7.1, "bonds": "O at 1.81, O at 1.83, O at 1.90, O at 1.92, O at 1.98, O at 2.15 Å"}, {"atom": "W84", "share": 0.16, "from_the_added_atom_angstrom": 6.5, "bonds": "O at 1.68, O at 1.86, O at 1.87, O at 1.94, O at 2.01 Å"}, {"atom": "W102", "share": 0.12, "from_the_added_atom_angstrom": 4.9, "bonds": "O at 1.83, O at 1.84, O at 1.85, O at 1.87, O at 2.07, O at 2.08 Å"}, {"atom": "W91", "share": 0.1, "from_the_added_atom_angstrom": 7.7, "bonds": "O at 1.68, O at 1.89, O at 1.90, O at 1.90, O at 1.93 Å"}]}], "other_minima": [{"uncorrected_energy_over_this_in_hse06_ev": 0.04, "unpaired_electrons": 3}], "unpaired_electrons_tried_in_either_method": [1, 3], "starts": {"HSE06": 5, "r²SCAN": 21}, "largest_force_ev_per_angstrom": 0.04, "relaxed_positions_of_atoms_that_moved_over_0.15_angstrom": {"O1": [1.43, 5.1, 4.35], "O2": [4.73, 10.49, 2.99], "O4": [10.94, 12.31, 1.6], "O5": [0.51, 6.38, 6.38], "O8": [0.58, 7.98, 2.76], "O9": [7.15, 9.79, 2.02], "O10": [9.68, 12.21, 12.57], "O12": [-0.23, 8.61, 5.45], "O17": [1.57, 8.69, 7.71], "O19": [3.55, 3.56, 4.4], "O21": [12.05, 0.89, 13.21], "O24": [12.68, 12.17, 3.74], "O26": [12.21, 1.26, 8.4], "O27": [2.12, 10.7, 3.79], "O29": [3.64, 9.13, 5.98], "O31": [-1.06, 9.5, 7.74], "O32": [0.34, 3.55, 6.18], "O33": [1.81, 0.41, 9.84], "O35": [10.82, 7.41, 2.41], "O36": [5.62, 8.1, 3.73], "O38": [1.65, 1.78, 4.83], "O40": [10.06, 9.57, 12.53], "O46": [7.32, 8.34, 5.89], "O47": [9.0, 6.67, 7.47], "O48": [11.48, 10.88, 6.27], "O49": [10.61, 1.08, 2.77], "O53": [11.69, -0.62, 10.74], "O55": [2.09, 6.27, 0.9], "O58": [10.26, 10.38, 9.97], "O59": [11.03, 4.46, 6.78], "O60": [8.2, 12.5, 2.03], "O62": [10.0, 11.4, 3.84], "O63": [9.02, 14.51, 9.6], "O67": [11.8, 5.89, 4.59], "O68": [-0.31, 11.97, 8.3], "O69": [11.65, 3.39, 4.3], "O70": [9.08, 2.28, 4.83], "O71": [11.81, 6.4, 8.66], "O73": [10.02, 7.97, 5.01], "O74": [8.03, -2.27, 4.49], "O75": [8.96, 7.22, 0.41], "O77": [9.93, 12.23, 8.09], "O78": [1.42, 8.94, 0.54], "O81": [12.4, 10.67, 11.9], "W82": [10.46, 0.18, 0.95], "W83": [8.91, 8.16, 6.41], "W84": [10.1, 8.36, 0.88], "W85": [11.04, 10.59, 7.86], "W88": [10.69, 10.95, 11.56], "W92": [10.39, 13.61, 9.16], "W95": [8.33, 11.02, 2.94], "W99": [12.6, 4.49, 5.63], "W100": [10.16, 2.6, 3.58], "W102": [11.77, 7.63, 3.95], "W108": [0.02, 8.1, 7.13], "Ti109": [10.33, 5.47, 8.05]}}, {"charge": "0", "unpaired_electrons": 2, "carriers": "some trapped elsewhere in the film", "lowest_of_the_charges_tried_at_fermi_levels": "above 3.31 eV", "formation_energy_in_r2scan_ev": -2.3, "bonds_of_the_added_Ti": "O at 1.76, O at 1.85, O at 1.89 Å", "atoms_with_most_spin": [{"atom": "Ti109", "spin": 0.93}, {"atom": "W84", "spin": 0.42, "from_the_added_atom_angstrom": 6.5, "bonds": "O at 1.68, O at 1.88, O at 1.90, O at 1.96, O at 2.01 Å"}, {"atom": "W97", "spin": 0.13, "from_the_added_atom_angstrom": 7.1, "bonds": "O at 1.79, O at 1.83, O at 1.86, O at 1.93, O at 2.00, O at 2.16 Å"}, {"atom": "W99", "spin": 0.13, "from_the_added_atom_angstrom": 3.5, "bonds": "O at 1.85, O at 1.88, O at 1.91, O at 1.91, O at 1.97, O at 1.98 Å"}], "trapped_pairs": [{"what": "a pair of electrons", "mainly_on": [{"atom": "W86", "share": 0.14, "from_the_added_atom_angstrom": 6.7, "bonds": "O at 1.67, O at 1.87, O at 1.89, O at 1.92, O at 2.00 Å"}, {"atom": "W91", "share": 0.14, "from_the_added_atom_angstrom": 7.7, "bonds": "O at 1.68, O at 1.87, O at 1.89, O at 1.92, O at 1.95 Å"}, {"atom": "W102", "share": 0.1, "from_the_added_atom_angstrom": 4.8, "bonds": "O at 1.81, O at 1.85, O at 1.85, O at 1.89, O at 2.08, O at 2.11 Å"}, {"atom": "W99", "share": 0.1, "from_the_added_atom_angstrom": 3.5, "bonds": "O at 1.85, O at 1.88, O at 1.91, O at 1.91, O at 1.97, O at 1.98 Å"}]}], "other_minima": [{"uncorrected_energy_over_this_in_hse06_ev": 0.14, "unpaired_electrons": 4}, {"uncorrected_energy_over_this_in_hse06_ev": 0.64, "unpaired_electrons": 0}, {"uncorrected_energy_over_this_in_hse06_ev": 0.66, "unpaired_electrons": 0}], "unpaired_electrons_tried_in_either_method": [0, 2, 4], "starts": {"HSE06": 6, "r²SCAN": 24}, "largest_force_ev_per_angstrom": 0.019, "relaxed_positions_of_atoms_that_moved_over_0.15_angstrom": {"O1": [1.45, 5.1, 4.38], "O2": [4.75, 10.5, 2.96], "O4": [10.93, 12.29, 1.59], "O5": [0.51, 6.35, 6.41], "O8": [0.61, 8.0, 2.77], "O9": [7.16, 9.76, 1.99], "O10": [9.67, 12.2, 12.56], "O12": [-0.25, 8.59, 5.47], "O13": [5.16, 10.95, 0.25], "O17": [1.56, 8.68, 7.72], "O19": [3.54, 3.54, 4.45], "O21": [12.04, 0.88, 13.22], "O24": [12.68, 12.15, 3.74], "O26": [12.21, 1.22, 8.4], "O27": [2.14, 10.67, 3.78], "O29": [3.62, 9.11, 5.99], "O31": [-1.07, 9.48, 7.75], "O32": [0.33, 3.52, 6.17], "O33": [1.83, 0.39, 9.84], "O35": [10.82, 7.38, 2.42], "O36": [5.6, 8.1, 3.76], "O38": [1.65, 1.75, 4.82], "O43": [6.54, 0.18, 7.02], "O45": [3.17, 0.01, 3.57], "O46": [7.31, 8.34, 5.89], "O47": [8.98, 6.66, 7.46], "O48": [11.48, 10.84, 6.27], "O49": [10.6, 1.05, 2.78], "O53": [11.68, -0.63, 10.73], "O55": [2.03, 6.3, 0.87], "O58": [10.25, 10.36, 9.96], "O59": [11.0, 4.45, 6.77], "O60": [8.19, 12.47, 2.02], "O62": [9.99, 11.4, 3.83], "O63": [9.02, 14.5, 9.57], "O64": [2.92, 6.97, 3.37], "O67": [11.84, 5.87, 4.57], "O68": [-0.32, 11.96, 8.3], "O69": [11.65, 3.37, 4.29], "O70": [9.07, 2.28, 4.84], "O71": [11.79, 6.38, 8.68], "O73": [10.01, 7.97, 5.01], "O74": [8.04, -2.34, 4.47], "O75": [8.96, 7.16, 0.4], "O77": [9.92, 12.2, 8.08], "O78": [1.44, 8.98, 0.55], "O81": [12.39, 10.68, 11.9], "W82": [10.46, 0.14, 0.96], "W83": [8.9, 8.15, 6.41], "W84": [10.08, 8.33, 0.86], "W85": [11.04, 10.57, 7.86], "W88": [10.68, 10.93, 11.56], "W92": [10.38, 13.59, 9.15], "W95": [8.35, 10.98, 2.93], "W99": [12.6, 4.48, 5.63], "W100": [10.16, 2.58, 3.59], "W102": [11.76, 7.61, 3.94], "W103": [3.35, 11.72, 3.27], "W108": [0.01, 8.06, 7.14], "Ti109": [10.32, 5.46, 8.04]}}]}